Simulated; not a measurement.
{"formula": "CuInHfTe3", "space_group": "P2_1/m", "property": "refractive index and optical absorption", "method": {"name": "r²SCAN+rVV10 by independent particles, moved to HSE06's gap, without excitons, local fields, phonons or spin–orbit coupling", "program": "dft", "known_error": "In our tests on 54 crystals with direct gaps over 1.2 eV, it missed the refractive index measured below the gap by 3% on average, while Abbe numbers were about a quarter too high, and absorption near the edge was often only half the measured."}, "notes": ["If p, d or f levels of Te form a band edge, spin–orbit coupling mixes them, which can brighten a weak or forbidden transition, though not one that parity forbids, and can shrink the spread between polarisations.", "The onsets share the error of HSE06's gap. In our tests on nine compounds of Cu with an early transition metal, HSE06 was usually too wide, by 0.3 eV on average, and in two such oxides of Ag it was within 0.25.", "Coordinates of k are in the reciprocal axes of the conventional cell.", "The remaining notes are on the crystal's structure and ground state.", "The ground state's two gaps alone don't show whether spin–orbit coupling has inverted the bands.", "r²SCAN+rVV10 puts Cu's and Ag's filled d levels too high, so such a compound's gap is typically 0.6 to 1.1 eV too narrow, and can close."], "caution": "Some of these results are doubtful; see the notes after them.", "values": {"refractive_index_at_long_wavelengths": 3.91, "electronic_permittivity": 15.3, "refractive_index_at_589_nm": 4.7, "refractive_index_at_589_nm_by_polarisation": {"along a": 4.46, "along b": 4.57, "perpendicular to the ab plane": 5.05}, "birefringence_at_long_wavelengths": 0.458, "birefringence_at_589_nm": 0.594, "abbe_number": null, "onset_of_direct_absorption_at_1_per_μm_eV": 0.68, "onset_above_band_gap_eV": 0.26, "onset_of_direct_absorption_at_10_per_μm_eV": 0.93, "direct_absorption_at_589_nm_per_μm": 27, "efficiency_of_an_ideal_solar_cell_0.5_μm_thick_by_direct_absorption_percent": 9.5}, "structure": {"cell": {"a": 8.419, "b": 4.05, "c": 10.574, "beta": 111.02}, "sites": [["Cu", "2e", 0.0815, 0.25, 0.1034], ["In", "2e", 0.2885, 0.25, 0.8019], ["Hf", "2e", 0.7086, 0.25, 0.6734], ["Te", "2e", 0.0597, 0.25, 0.343], ["Te", "2e", 0.5587, 0.25, 0.3731], ["Te", "2e", 0.7513, 0.25, 0.948]], "relaxed_in": "r²SCAN+rVV10", "starting_structure": "a calculated one from the Alexandria database"}, "ground_state": {"method": "r²SCAN+rVV10", "program": "dft", "energy_above_hull_meV_per_atom": 76, "magnetic_order": "none"}, "notes_on_the_results": {"notes": ["Every transition is moved up by 0.22 eV, which makes the least direct gap 0.64 eV, as in HSE06. The band gap in HSE06 is 0.42 eV, and without phonons nothing is absorbed between the two.", "The transition across r²SCAN+rVV10's least direct gap, at a point near k = (0.25, 0, −0.33), is weak: its Kane energy 2|p|²/m is 0.11 eV, as a mean over polarisations. The first transition at that point whose mean Kane energy is 1 eV or more lies 0.98 eV higher.", "Some polarisation reaches 1 per μm at 0.65 eV, and at 0.77 eV all of them do, a spread of 0.12 eV. The first polarisation lies at 29° from a and the last at 34° from c, 74° apart.", "Up to 8 eV, the mean ε₂, smoothed by 0.1 eV, has peaks of 6.3 at 1.0 eV and 17 at 2.7 eV.", "Light of 589 nm lies above the direct gap, so the index there is the real part of a complex one, which we haven't tested and which can change fast with the wavelength. The mean index doesn't rise from 656 nm to 486, where it is 4.47 and 4.00, so it has no Abbe number.", "Sunlight (AM1.5G) offers 66.8 mA/cm² above the band gap of 0.42 eV, of which a film 500 nm thick on a mirror, with no reflection at its front, absorbs 59.8 by direct transitions. With only the radiative loss of a perfect absorber with that gap, a film's efficiency would be 9.5%.", "Spin–orbit coupling, which is left out, narrows the least direct gap by 0.09 eV, and may move the onsets by as much."]}, "run_times": {"this_property": ["HSE06 single point with band energies, 3 runs (12 atoms, 48 k-points): from 45 s (bands at 9 k-points) to 54 s (bands at 10 k-points) on 16 vCPUs (Intel Xeon), summing to 2.4 min.", "HSE06 single point (12 atoms, 48 k-points): 51 s on 16 vCPUs (Intel Xeon).", "r²SCAN+rVV10 single point with independent-particle optics (12 atoms, 120 k-points, 60-point k-mesh for the optics, 176 bands, k·p interpolation between the k-points): 28 s on 16 vCPUs (AMD EPYC).", "r²SCAN+rVV10 single point with independent-particle optics (12 atoms, 120 k-points, 1 k-point for the optics, 26 empty bands): 39 s on 16 vCPUs (Intel Xeon).", "Together these used 70 vCPU-minutes."]}}